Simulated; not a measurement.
{"series": "Core levels of the products of the adsorption of CFx on bare NiAl(110)", "what_changes": "the number of F", "about": "These values are gathered from the members' own records, and the series may have further members that aren't given here. A pair of members is compared in the methods that have both. The methods disagree on it if two put it in opposite orders, each by more than any stated margin, and it's otherwise too close to tell if one is within that margin. Signs are counted likewise. A percentage is null where the mean size is within the margin. Agreement between methods doesn't show that they're right.", "quantities": [{"quantity": "F 1s binding energy from the Fermi level, in eV", "methods_and_checks": ["Plane-wave PAW DFT in VASP 6.6.1, as the difference of total energies with and without a core hole, corrected on a surface for the hole's periodic images. Each functional takes the same structure, which r²SCAN+rVV10 in our DFT code relaxed, mostly from a learned potential's proposal. Each element's binding energies are tied to one measured line, so the functionals' agreement on their size shows little, and it's their changes between members that test them. The runs have a frozen core, and on our test molecules r²SCAN's 2p shifts of Al, Si, P and S were on average 6 to 7% larger than all-electron PySCF's, by up to 0.6 eV, and some metals' were off by as large a share or more. A small shift whose initial- and final-state parts nearly cancel can be off by a larger one. A member with unlike atoms of an element gives the sort that its note names. Unless the quantity names an element, that atom can be of another element from one member to the next, as the one that binds comes first. Outside metals each face has its own zero, its vacuum level, so a change of binding energy between faces includes that of their potentials, and spectra wouldn't show it as it stands. Members can differ in their site and coverage, and their own records have the known errors."], "members": [{"member": "CF", "note": "1s of F, bonded to Al of the surface; its sort is unchecked against measurements", "r²SCAN": 683.36, "RPBE": 683.39, "PBEsol": 683.45}, {"member": "CF2", "note": "1s of F, bonded to 2 Al of the surface; its sort is unchecked against measurements", "r²SCAN": 684.82, "RPBE": 684.77, "PBEsol": 684.87}, {"member": "CF3", "note": "1s of F, bonded to Al of the surface; its sort is unchecked against measurements", "r²SCAN": 683.43, "RPBE": 683.42, "PBEsol": 683.52}], "agreement": {"margin": 0.1, "all methods": {"on_each_member's_sign": {"agree": 3, "disagree": 0}, "on_each_pair's_order": {"agree": 2, "disagree": 0, "too_close_to_tell": 1}}, "RPBE against r²SCAN": {"on_each_member's_sign": {"agree": 3, "disagree": 0}, "on_each_pair's_order": {"agree": 2, "disagree": 0, "too_close_to_tell": 1}, "mean_difference": -0.01, "mean_absolute_difference_as_percent_of_the_mean_size": 0.0, "mean_absolute_difference_in_changes_between_members_as_percent_of_their_mean_size": 5.5}, "PBEsol against r²SCAN": {"on_each_member's_sign": {"agree": 3, "disagree": 0}, "on_each_pair's_order": {"agree": 2, "disagree": 0, "too_close_to_tell": 1}, "mean_difference": 0.0767, "mean_absolute_difference_as_percent_of_the_mean_size": 0.0, "mean_absolute_difference_in_changes_between_members_as_percent_of_their_mean_size": 2.7}}}, {"quantity": "C 1s binding energy from the Fermi level, in eV", "methods_and_checks": ["Plane-wave PAW DFT in VASP 6.6.1, as the difference of total energies with and without a core hole, corrected on a surface for the hole's periodic images. Each functional takes the same structure, which r²SCAN+rVV10 in our DFT code relaxed, mostly from a learned potential's proposal. Each element's binding energies are tied to one measured line, so the functionals' agreement on their size shows little, and it's their changes between members that test them. The runs have a frozen core, and on our test molecules r²SCAN's 2p shifts of Al, Si, P and S were on average 6 to 7% larger than all-electron PySCF's, by up to 0.6 eV, and some metals' were off by as large a share or more. A small shift whose initial- and final-state parts nearly cancel can be off by a larger one. A member with unlike atoms of an element gives the sort that its note names. Unless the quantity names an element, that atom can be of another element from one member to the next, as the one that binds comes first. Outside metals each face has its own zero, its vacuum level, so a change of binding energy between faces includes that of their potentials, and spectra wouldn't show it as it stands. Members can differ in their site and coverage, and their own records have the known errors."], "members": [{"member": "CF", "note": "1s of C, bonded to 2 Ni and 3 Al of the surface; its sort is unchecked against measurements", "r²SCAN": 282.44, "RPBE": 282.58, "PBEsol": 282.82}, {"member": "CF2", "note": "1s of C in CF, bonded to F, and to 2 Ni and 2 Al of the surface; its sort is unchecked against measurements", "r²SCAN": 284.39, "RPBE": 284.48, "PBEsol": 284.71}, {"member": "CF3", "note": "1s of C in CF2, bonded to 2 F, and to Ni of the surface; its sort is unchecked against measurements", "r²SCAN": 287.25, "RPBE": 287.14, "PBEsol": 287.36}], "agreement": {"margin": 0.1, "all methods": {"on_each_member's_sign": {"agree": 3, "disagree": 0}, "on_each_pair's_order": {"agree": 3, "disagree": 0}}, "RPBE against r²SCAN": {"on_each_member's_sign": {"agree": 3, "disagree": 0}, "on_each_pair's_order": {"agree": 3, "disagree": 0}, "mean_difference": 0.04, "mean_absolute_difference_as_percent_of_the_mean_size": 0.0, "mean_absolute_difference_in_changes_between_members_as_percent_of_their_mean_size": 5.2}, "PBEsol against r²SCAN": {"on_each_member's_sign": {"agree": 3, "disagree": 0}, "on_each_pair's_order": {"agree": 3, "disagree": 0}, "mean_difference": 0.27, "mean_absolute_difference_as_percent_of_the_mean_size": 0.1, "mean_absolute_difference_in_changes_between_members_as_percent_of_their_mean_size": 5.6}}}, {"quantity": "shift from the substrate's own line, of a surface atom that the species has changed, in eV", "methods_and_checks": ["Plane-wave PAW DFT in VASP 6.6.1, as the difference of total energies with and without a core hole, corrected on a surface for the hole's periodic images. Each functional takes the same structure, which r²SCAN+rVV10 in our DFT code relaxed, mostly from a learned potential's proposal. Each element's binding energies are tied to one measured line, so the functionals' agreement on their size shows little, and it's their changes between members that test them. The runs have a frozen core, and on our test molecules r²SCAN's 2p shifts of Al, Si, P and S were on average 6 to 7% larger than all-electron PySCF's, by up to 0.6 eV, and some metals' were off by as large a share or more. A small shift whose initial- and final-state parts nearly cancel can be off by a larger one. A member with unlike atoms of an element gives the sort that its note names. Unless the quantity names an element, that atom can be of another element from one member to the next, as the one that binds comes first. Outside metals each face has its own zero, its vacuum level, so a change of binding energy between faces includes that of their potentials, and spectra wouldn't show it as it stands. Members can differ in their site and coverage, and their own records have the known errors."], "members": [{"member": "CF", "note": "2p3/2 of surface Al bonded to 6 Ni and 2 Al, and to F and C of the species; its sort is unchecked against measurements", "r²SCAN": 0.41, "RPBE": 0.39, "PBEsol": 0.37}, {"member": "CF2", "note": "2p3/2 of surface Ni bonded to 6 Al and 3 Ni, and to C of the species; its sort is unchecked against measurements", "r²SCAN": -0.04, "RPBE": -0.05, "PBEsol": -0.06}, {"member": "CF3", "note": "2p3/2 of surface Ni bonded to 6 Al and 4 Ni, and to C of the species; its sort is unchecked against measurements", "r²SCAN": 0.73, "RPBE": 0.67, "PBEsol": 0.65}], "agreement": {"margin": 0.1, "all methods": {"on_each_member's_sign": {"agree": 2, "disagree": 0, "too_close_to_tell": 1}, "on_each_pair's_order": {"agree": 3, "disagree": 0}}, "RPBE against r²SCAN": {"on_each_member's_sign": {"agree": 2, "disagree": 0, "too_close_to_tell": 1}, "on_each_pair's_order": {"agree": 3, "disagree": 0}, "mean_difference": -0.03, "mean_absolute_difference_as_percent_of_the_mean_size": 7.6, "mean_absolute_difference_in_changes_between_members_as_percent_of_their_mean_size": 6.5}, "PBEsol against r²SCAN": {"on_each_member's_sign": {"agree": 2, "disagree": 0, "too_close_to_tell": 1}, "on_each_pair's_order": {"agree": 3, "disagree": 0}, "mean_difference": -0.0467, "mean_absolute_difference_as_percent_of_the_mean_size": 11.9, "mean_absolute_difference_in_changes_between_members_as_percent_of_their_mean_size": 7.8}}}]}